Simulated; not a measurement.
{"material": "amorphous Si₀.₈Y₀.₂O₁.₆₃N₀.₁₈ on GaN", "family": "amorphous insulators on GaN and silicon carbide", "design": {"channel": "GaN", "host": "Si", "guest": "Y", "share": 0.2, "nitrogen": 0.1}, "what": "band alignment of amorphous Si₀.₈Y₀.₂O₁.₆₃N₀.₁₈ on GaN(0001)", "method": "The line-up is the mean of 10 stacks in r²SCAN, and the insulator's edges are the median of 6 vibrating cells in dielectric-dependent PBE0. All were quenched with the learned potential PET-MAD. The channel's edges are HSE06's, with spin–orbit coupling. The code is our DFT code, but for the channel's lattice and spin–orbit shift and the permittivity, which are VASP's. The interfaces are abrupt, with no interlayer. A stack has a gap if r²SCAN gives it over 0.3 eV at its one k-point. The others are averaged in, and the barriers are unsound if they are the majority. The optical permittivity is from r²SCAN in VASP.", "check_against_measurements": {"summary": "Barriers for holes were compared with 18 photoemission values from three groups, mostly of simple oxides on GaN. A change of insulator within one group's values was 0.63 eV off, against 1.03 eV for predicting no change, but among the metal oxides alone it was hardly better than predicting no change. Barriers for electrons failed the same check (1.6 eV off, no better than no change), and oxynitrides, the interface's own dipole and the other properties are unchecked.", "properties": {"barrier for holes": {"bar": "missed, with an error in a change of 0.63 eV, where 0.5 was allowed and predicting no change gives 1.03", "least_change_taken_as_resolved": "0.65 eV"}}, "failed": {"barrier for electrons": "an error in a change of 1.63 eV, against a bar of 0.50 and 1.60 for predicting no change"}}, "known_limit": "Against 12 measured cases on GaN and SiC, ten of this method's conduction edges were within about 0.8 eV, as often high as low. MgO's was about 3 eV too low, and that of an oxide of Al and Ti 1.5 eV too high. So a change in the barrier for electrons between insulators was no better than predicting none.", "caveats": ["By our own rule, a cell is partly crystallised if its cations' strongest Bragg peak is over half a perfect crystal's. Glassy ones have 0.15 to 0.4 of it, and some lie between.", "The hybrid's gaps of these glasses can miss those of real films by about 2 eV either way. Silica's is 9.9 eV against a measured 8.9 (Afanas'ev and Stesmans, 2000), and MgO's barriers on GaN are 2.3 eV for holes and 0.1 for electrons, against a measured 1.2 and 2.8 (Supardan and colleagues, 2019)."], "against_photoemission": "This very pair wasn't compared. In the check's SiO₂ on GaN, the barrier for holes is within 0.1 eV of the median of 2 series of measurements (whose values span 1.2 eV). Nitrogen moves the valence edge, and this design may miss by another amount.", "percent_of_stacks_with_a_gap": 100.0, "channel_gap_ev": 3.154, "values": {"electron_barrier_ev": 3.188, "hole_barrier_ev": 1.217, "insulator_gap_ev": 7.56, "density_g_cm3": 2.826, "optical_permittivity": 2.561}, "standard_errors_of_sampling": {"electron_barrier_ev": 0.214, "hole_barrier_ev": 0.291, "insulator_gap_ev": 0.238, "density_g_cm3": 0.04, "optical_permittivity": 0.02}, "partly_crystallised_but_counted_with_the_rest": {"stacks": "0 of 10", "cells_of_the_glass": "0 of 6"}, "definitions": "The barrier for holes is the channel's valence edge less the insulator's, and that for electrons is the insulator's conduction edge less the channel's. By our own rule, the glass's valence edge passes over one filled level for every 20 anions, which in oxides usually puts it 0.2 to 0.7 eV under the highest, and with nitrogen can put it further. Its conduction edge passes over up to as many empty levels that are spread over fewer than ten atoms.", "run_times": ["r²SCAN and HSE06 on the channel's crystal in our DFT code (4 atoms): 11 s on 16 vCPUs (Intel Xeon).", "melt, quench and vibrations of the glass with PET-MAD, 6 runs (112 atoms): 1,981 to 2,638 s each on 4 vCPUs (AMD EPYC).", "r²SCAN relaxation of the glass in our DFT code, 6 runs (112 atoms): 280 to 476 s each on 16 vCPUs (Intel Xeon).", "levels of the glass in our DFT code, once with HSE06 and twice with dielectric-dependent PBE0, 6 runs (112 atoms): 243 to 401 s each on 16 vCPUs (Intel Xeon).", "melt and quench of the insulator on the channel with PET-MAD, 10 runs (303 atoms): 798 to 1,697 s each on 16 vCPUs (AMD EPYC, Intel Xeon).", "r²SCAN relaxation of the stack in our DFT code, 10 runs (393 atoms): 479 to 1,305 s each on 16 vCPUs (Intel Xeon)."]}